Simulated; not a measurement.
{"fragment": "Al(C2H5)F2", "formula": "AlC2H5F2", "face": "Ni₂Al₃(10-11)", "about": "Part of a network of reactions for the thermal atomic layer deposition of Ni2Al3 on itself. The slab was cut from the crystal at rev-vdW-DF2's lattice (a = 4.023, c = 4.895 Å), and is 8.5 Å thick, with its lowest 56% of atoms held and Al outermost. In rev-vdW-DF2 it had the lowest surface energy of 27 endings of 9 low-index faces that aren't polar, each in its smallest cell, at chemical potentials midway between those of the film's equilibria with its two neighbouring solids. In rev-vdW-DF2's tests of this slab with Cl, CO and an adatom, a finer k-mesh than the energies' moved an energy of adsorption by up to 0.01 eV (0.9%), a wider cell (where the site was the same) by 0.01 eV (0.9%), and more held layers by 0.04 eV (2.9%), where the percentages are of those energies' mean size.", "method": "Plane-wave PAW DFT. rev-vdW-DF2 made the structures and vibrations, from starts that learned potentials proposed, and r²SCAN+rVV10, optB88-vdW and RPBE are single points on those structures. optB88-vdW is close kin to rev-vdW-DF2, so their agreement shows little, and RPBE has no dispersion, so it binds large fragments too weakly. A star marks what is adsorbed. Each fragment is alone in its cell on a clean face, where a film that grows is crowded and rough. Energies are electronic, with no zero-point energy unless they say so. The slab is Al60Ni30, with its lowest 50 atoms held, in a cell of 1.21 nm² by 27.5 Å, with a dipole correction. Its k-mesh is 2×2 shifted for structures and 3×3 for energies, which are extrapolated from a Gaussian smearing of 0.2 eV. Each energy had a search for lower electronic states. rev-vdW-DF2's also tested for a magnet, and the other methods have spin only where it found one. Free molecules and solids were relaxed in rev-vdW-DF2 too, in cells and meshes of their own, and each method has one cutoff for them and the slab. Atoms count as bonded within 1.22 times the sum of their covalent radii plus 0.1 Å, and hollows of different stacking aren't told apart. Wavenumbers are with the slab held still, so by the reduced mass the stretch of a bond to one of its atoms is too low, by up to about half where that atom is much the lighter.", "search": "The learned potential PET-MAD relaxed 112 starts, which were made by docking it at random sites. It then tried 96 changes to the lowest. Another learned potential relaxed 144 more starts. DFT relaxed 5 of the proposed structures.", "known_errors": ["Against 9 binding energies of H, O and small molecules on Ru, Rh and Ir, derived from measurements, the mean absolute error was 0.33 eV (29% of the mean size) in rev-vdW-DF2, 0.49 (43%) in r²SCAN+rVV10, 0.33 (29%) in optB88-vdW and 0.29 (25%) in RPBE. In rev-vdW-DF2, all of them were too strong. RPBE's error is mostly that of NH₃ and two alkanes, which it binds too weakly or not at all. In rev-vdW-DF2, 7 differences between them of over 0.2 eV (0.61 on average) were 25% off, and 100% had the right sign. So rev-vdW-DF2 missed our pass mark (0.2 eV and 25%, with differences under 50% off and 85% right in sign). Trends between faces are barely tested. No measured case had a halogen, a precursor or a large ligand, or was on Mo or a compound.", "In all 26 whole reactions that were checked against tabulated enthalpies (of metal halides, carbonyls and RuO₄), all four methods put the way from the gaseous precursor to the film too far uphill, by a mean 1.6 to 1.9 eV a molecule (47% to 57% of the mean size). Their spread doesn't show this error, and how it's shared among the steps is unknown.", "A random 75 early fragments were searched again, about three times as hard and from another seed. In rev-vdW-DF2 that found a state over 0.1 eV lower (3% of a mean formation energy) in 6 of them, by at most 0.8 eV. The larger ones among them had had about 50 to 65 starts on PET-MAD, where later ones have 112."], "first_starts_that_became_something_else_on_PET-MAD": {"AlF2* + C2H5*": 2, "Al(C2H5)F* + F*": 1}, "adsorption_energy_eV": {"reaction": "Al(C2H5)F2(g) → Al(C2H5)F2*", "rev-vdW-DF2": -2.36, "r²SCAN+rVV10": -2.61, "optB88-vdW": -2.48, "RPBE": -1.74, "range": "0.87 eV, 38% of their mean size (0.25 eV without RPBE)", "signs": "agree"}, "formation_energy_eV": {"reaction": "Al(solid) + 2 CH4(g) + 2 HF(g) → Al(C2H5)F2* + 2.5 H2(g)", "rev-vdW-DF2": -3.61, "r²SCAN+rVV10": -3.73, "optB88-vdW": -4.03, "RPBE": -2.68, "range": "1.35 eV, 38% of their mean size (0.42 eV without RPBE)", "signs": "agree"}, "desorption": {"about": "Whole, by detailed balance with an ideal gas, assuming that every collision sticks with no barrier, on 15 sites a nm². It may react sooner. The adsorbate's atoms vibrate harmonically on a rigid slab, with imaginary modes and those under 50 cm⁻¹ raised to that, which understates the entropy of what is loosely bound.", "°C": [200, 300, 400], "rev-vdW-DF2_zero_point_change_on_adsorbing_eV": 0.01, "free_energy_of_adsorption_at_10_Pa_eV": {"rev-vdW-DF2": [-0.99, -0.72, -0.45], "r²SCAN+rVV10": [-1.25, -0.97, -0.7], "optB88-vdW": [-1.11, -0.83, -0.56], "RPBE": [-0.37, -0.1, 0.17]}, "log10_rate_constant_per_s": {"rev-vdW-DF2": [-6.7, -2.4, 0.5], "r²SCAN+rVV10": [-9.3, -4.6, -1.4], "optB88-vdW": [-7.9, -3.5, -0.4], "RPBE": [-0.1, 3.0, 5.1], "range": [9.2, 7.6, 6.5], "range_without_RPBE": [2.6, 2.2, 1.9]}}, "in_rev-vdW-DF2": {"bonded": "Al to 3 Al; F to 1 Al (×2)", "bonds_to_the_slab_Å": {"Al1–Al(s)": [2.54, 3.17, 3.17], "F9–Al(s)": [1.87], "F10–Al(s)": [1.88]}, "own_bonds_Å": {"Al1–C2": 1.96, "C2–C5": 1.54, "Al1–F9": 1.88, "Al1–F10": 1.88}, "bader_charge_e": "not given, as its basins were doubtful", "work_function_eV": {"clean": 3.87, "with_it": 4.04}, "largest_move_of_a_slab_atom_Å": 0.3, "wavenumbers_cm-1": "36 55 81 106 122 144 168 205 234 257 341 367 383 427 604 622 901 935 980 1175 1214 1365 1396 1446 1459 2916 2920 2951 2977 2983", "poses_and_their_eV_above_it_on_the_structures_mesh": [["Al to 3 Al; F to 1 Al (×2)", 0.0], ["Al to 1 Al; F to 1 Al (×2)", 0.01], ["Al to 4 Al; F to 1 Al (×2)", 0.33]], "structure_Å": "Al1 0.00 0.00 2.35; C2 0.23 0.23 4.29; H3 -0.32 1.14 4.61; H4 -0.26 -0.61 4.81; C5 1.71 0.33 4.70; H6 2.27 -0.58 4.42; H7 2.21 1.18 4.21; H8 1.83 0.46 5.79; F9 0.76 -1.68 1.98; F10 -1.84 -0.14 2.00; Al(s) -2.30 -0.08 0.17; Al(s) 1.02 -2.07 0.17; Al(s) 0.58 0.97 0.07"}, "run_times": ["a search for a fragment's poses with the learned potential PET-MAD (100 atoms): 995 s on 16 vCPUs (Intel Xeon).", "relaxations with a learned potential, and not DFT (100 atoms): 25 s on one shared H100.", "rev-vdW-DF2 relaxation of a slab, 6 runs (90 to 100 atoms): 31 to 506 s each on 16 vCPUs (AMD EPYC, Intel Xeon).", "rev-vdW-DF2 single point on a slab, with a search for lower electronic states, 4 runs (90 to 100 atoms): 22 to 825 s each on 16 vCPUs (AMD EPYC, Intel Xeon).", "r²SCAN+rVV10 single point on a slab, with a search for lower electronic states, 2 runs (90 to 100 atoms): 209 to 391 s each on 16 vCPUs (Intel Xeon).", "optB88-vdW single point on a slab, with a search for lower electronic states, 2 runs (90 to 100 atoms): 123 to 126 s each on 16 vCPUs (Intel Xeon).", "RPBE single point on a slab, with a search for lower electronic states, 2 runs (90 to 100 atoms): 77 to 205 s each on 16 vCPUs (Intel Xeon).", "rev-vdW-DF2 force constants of an adsorbate by finite differences in the DFT code, 2 runs (100 atoms): 1,191 to 1,282 s each on 16 vCPUs (Intel Xeon)."]}